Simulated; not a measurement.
{"formula": "InMoS2", "space_group": "P6_3/mmc", "property": "band gap", "method": {"name": "HSE06, without phonons or spin–orbit coupling, but for the values that name the coupling", "program": "dft", "known_error": "In our tests HSE06 closed several narrow gaps, of up to 0.3 eV, and an optical one of 0.75 eV. A zero can also be false where the real crystal has a lower symmetry."}, "notes": ["The calculation keeps the crystal's symmetry, so it could miss a gap that needs orbitals or charges to order, or atoms to pair."], "structure": {"cell": {"a": 3.18, "c": 18.183}, "sites": [["In", "2a", 0, 0, 0], ["Mo", "2b", 0, 0, 0.25], ["S", "4f", "1/3", "2/3", 0.1636]], "relaxed_in": "r²SCAN+rVV10", "starting_structure": "a calculated one from the Alexandria database"}, "values": {"band_gap_eV": 0.0, "band_gap_with_spin_orbit_eV": 0.0}, "ground_state": {"method": "r²SCAN+rVV10", "program": "dft", "energy_above_hull_meV_per_atom": 77, "band_gap_eV": 0.0, "magnetic_order": "none"}, "notes_on_the_results": {"notes": ["When HSE06 is made self-consistent with spin–orbit coupling, there is still no gap."]}, "run_times": {"this_property": ["HSE06 single point with band energies (8 atoms, 162 k-points, bands at 6 k-points): 20 s on 16 vCPUs (AMD EPYC).", "HSE06 single point (8 atoms, 162 k-points): 16 s on 16 vCPUs (AMD EPYC).", "r²SCAN+SOC single point with band energies (8 atoms, 242 k-points, with a search for the band edges over many further k-points): 9 s on 16 vCPUs (AMD EPYC).", "HSE06+SOC single point with band energies (8 atoms, 162 k-points, bands at 2 k-points): 4.1 min on 16 vCPUs (AMD EPYC).", "r²SCAN single point, 2 runs (8 atoms): 5 s (98 k-points) and 8 s (768 k-points) on 4 vCPUs (AMD EPYC).", "r²SCAN single point with band energies (8 atoms, 432 k-points, bands at 153 k-points): 7 s on 16 vCPUs (AMD EPYC).", "Together these used 80 vCPU-minutes."]}}